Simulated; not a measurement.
{"formula": "CaIr(BO3)2", "space_group": "R-3", "property": "relaxed structure and formation energy", "method": {"name": "r²SCAN", "program": "Our DFT code, and our DFT code for spin–orbit coupling, in r²SCAN's locally collinear form", "known_error": "On oxides and halides in our tests, it missed measured formation enthalpies by 0.07 eV per atom and volumes by 1% on average. Its competing phases and elements may have used any of our builds. Put on one zero, their energies agreed within 0.13 meV per atom in nine of ten, but about one magnetic run in fifty ended in another state."}, "notes": ["A learned potential took the relaxation's first steps, and DFT finished it. No distortion of lower symmetry was looked for, except any that an order of spins or orbitals brings, so the crystal may be unstable against one.", "The values with spin–orbit coupling rest on a further run, with no atom moved and the spins started along c. All the others leave it out. In our tests on six compounds, our DFT code and VASP differed by 0.01 eV per atom on average in the coupling's effect on the formation energy.", "The hull is built from a list of measured and predicted phases of these elements, in the same method. Most of those were relaxed by a learned potential and then loosely by DFT, which in a few left the potential's cell as it was.", "In our tests the cohesive energies of 22 transition metals missed by 0.4 eV per atom on average, and a compound carries its elements' errors in proportion.", "The formation energy is relative to fcc Ca, fcc Ir, α-rhombohedral B and O₂ molecules.", "Our list of phases has no other structure of this formula, so none was compared.", "Its gap is called direct or indirect in the zone of the magnetic cell, which is twice as large as the crystal's primitive cell and folds its bands.", "The magnetic orders were compared without spin–orbit coupling, which is strong on Ir, and can change which is lowest.", "r²SCAN can choose the wrong magnetic order, or give one to a crystal that really has none."], "caution": "Some of these results are doubtful; see the notes after them.", "values": {"formation_energy_eV_per_atom": -2.248, "energy_above_hull_meV_per_atom": 91, "cohesive_energy_eV_per_atom": 6.11, "band_gap_eV": 0.43, "gap_is_direct": false, "least_direct_gap_eV": 0.56, "density_g_per_cm3": 5.48, "volume_Å3_per_atom": 10.6, "magnetic_order": "antiferromagnetic", "kind_of_order_is_decided_in_this_method": true, "net_moment_μB_per_formula_unit": 0.0, "formation_energy_with_spin_orbit_eV_per_atom": -2.27, "band_gap_with_spin_orbit_eV": 0.54, "dimensions_of_bonding": 3, "is_polar": false, "nearest_neighbours_Å": {"B–O": 1.38, "Ir–O": 2.01, "Ca–O": 2.35}, "neighbours": {"Ca": "6 O at 2.35 Å [CaO₆ octahedron, angles 84 to 96°]", "Ir": "6 O at 2.01 Å [IrO₆ octahedron]", "B": "3 O at 1.38 Å", "O": "1 B at 1.38 Å, 1 Ir at 2.01 Å (B–O–Ir 123°) and 1 Ca at 2.35 Å"}, "shortest_distances_of_other_pairs_Å": {"Ca–Ir": 3.83}, "lowest_mixture_of_other_formulas": [{"formula": "CaB2O4", "space_group": "Pccn", "share_of_atoms": 0.7, "formation_energy_eV_per_atom": -2.935, "structure_is_from": "the Materials Project"}, {"formula": "IrO2", "space_group": "P4_2/mnm", "share_of_atoms": 0.3, "formation_energy_eV_per_atom": -0.949, "structure_is_from": "the Materials Project"}], "energy_above_that_mixture_meV_per_atom": 91}, "structure": {"cell": {"a": 4.81, "c": 15.864}, "sites": [["Ca", "3a", 0, 0, 0], ["Ir", "3b", 0, 0, 0.5], ["B", "6c", 0, 0, 0.2363], ["O", "18f", 0.0273, 0.2987, 0.2397]], "relaxed_in": "r²SCAN", "before_relaxation": {"source": "a calculated one from the Open Quantum Materials Database", "space_group": "R-3", "cell": {"a": 4.845, "c": 15.595}, "sites": [["Ca", "3a", 0, 0, 0], ["Ir", "3b", 0, 0, 0.5], ["B", "6c", 0, 0, 0.2372], ["O", "18f", 0.0285, 0.2979, 0.2406]]}}, "notes_on_the_results": {"notes": ["Through its 6 O, Ca shares corners with 6 Ir and 6 B. Through its 6 O, Ir shares corners with 6 Ca and 6 B. Through its 3 O, B shares corners with 3 Ca and 3 Ir.", "Without a U, the gap in r²SCAN of a compound with moments on an open d shell can be several times too narrow.", "Spin–orbit coupling takes its largest spin moment from 0.49 to 0.11 μB.", "The two runs' gaps are 0.56 eV with the coupling and 0.45 eV without it, and the gap that is given adds that change to the ground state's own.", "With spin–orbit coupling, Ir's spin density can point many ways within each atom, and r²SCAN has no unique form for that. The run with it takes the locally collinear form, which follows the spin's direction at each point. The gap and Ir's spin can depend strongly on that choice, and on the code. The projected form, which is our DFT code's default and takes only the spin along one axis, tends to give narrower gaps, and the multicollinear form wider ones. None is known to be the most accurate. We haven't tested this form's energies or densities of states against another code."]}, "run_times": {"relaxation_and_ground_state": ["The learned potential PET-MAD, first guess at the structure, which DFT may not use (10 atoms): 10 s on 4 vCPUs (AMD EPYC).", "Our DFT code, r²SCAN single point, 6 runs (10 atoms): from 7 s (245 k-points, light settings) to 15 s (400 k-points, spin-polarised, light settings) on 4 vCPUs (AMD EPYC), summing to 69 s.", "Our DFT code, r²SCAN single point, 9 runs (spin-polarised): from 7 s (10 atoms, 8×8×8 k-mesh, light settings) to 34 s (20 atoms, 400 k-points) on 16 vCPUs, summing to 2.5 min.", "Our DFT code, r²SCAN relaxation, 2 runs (spin-polarised): 12 s (10 atoms, 432 k-points, 6 steps) and 20 s (20 atoms, 90 k-points, 5 steps) on 16 vCPUs.", "Our DFT code, r²SCAN single point with band energies, 2 runs (20 atoms, 400 k-points, spin-polarised): 34 s (bands at 46 k-points) and 80 s (bands at 348 k-points) on 16 vCPUs (AMD EPYC).", "Our DFT code, r²SCAN single point with band energies (20 atoms, 75 k-points, bands at 14 k-points, spin-polarised): 58 s on 4 vCPUs (Intel Xeon).", "Our DFT code, r²SCAN+SOC single point with band energies (20 atoms, 75 k-points, bands at 14 k-points, with a search for the band edges over many further k-points): 3.5 min on 4 vCPUs (Intel Xeon).", "Together these used 1.7 vCPU-hours."]}}